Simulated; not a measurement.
{"formula": "CePd2Al3", "space_group": "P6/mmm", "property": "a calculation that gave no result", "of": {"calculation": "magnetocrystalline anisotropy", "settings": {"functional": "r2SCAN", "self-consistent": false}}, "method": {"name": "magnetocrystalline anisotropy, for the crystal as relaxed in r²SCAN", "program": "dft"}, "notes": ["The remaining notes are on the crystal's structure and ground state.", "r²SCAN leaves the 4f electron of trivalent Ce at the Fermi level, which can make an insulator a metal. A partly filled 4f shell has several states in r²SCAN, and a calculation can end in one that is up to 0.1 eV per atom above the lowest.", "r²SCAN can give a metal moments that are too large, or that the real one lacks, and can choose the wrong order."], "caution": "The crystal's structure or ground state is in some doubt; see the notes after the results.", "structure": {"cell": {"a": 5.443, "c": 4.237}, "sites": [["Ce", "1a", 0, 0, 0], ["Pd", "2c", "1/3", "2/3", 0], ["Al", "3g", 0.5, 0, 0.5]], "relaxed_in": "r²SCAN", "starting_structure": "a measured one from the Crystallography Open Database"}, "ground_state": {"method": "r²SCAN", "program": "dft", "energy_above_hull_meV_per_atom": 0, "magnetic_order": "antiferromagnetic"}, "notes_on_the_results": {"notes": ["The anisotropy is not settled, since the spins' response to spin–orbit coupling could not be solved.", "The remaining notes are on the crystal's structure and ground state.", "One compound that might be among its lowest competing phases, CePdAl (from the Materials Project, space group Pmmn, with 42 atoms in its primitive cell), went uncalculated, so the energy above the hull may be too low."]}, "run_times": {"this_calculation": ["r²SCAN single point with force-theorem magnetic anisotropy, stopped by an error (12 atoms, 256 k-points, spin-polarised): 2.8 min on 16 vCPUs (AMD EPYC)."]}}